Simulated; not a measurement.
{"formula": "TeSe2O6", "space_group": "P2_1/c", "property": "elastic stiffness", "method": {"name": "r²SCAN, from the stresses under small strains with the atoms relaxed, at 0 K", "program": "dft", "known_error": "In our tests of r²SCAN on semiconductors and insulators without moments, the bulk modulus was typically 6% from the measured one (167 crystals), and the shear modulus 4%, mostly too high (57)."}, "notes": ["The values leave out spin–orbit coupling.", "The remaining notes are on the crystal's structure and ground state.", "The gap in r²SCAN is typically 20 to 30% too narrow, by our tests.", "With spin–orbit coupling a gap in r²SCAN is usually too narrow, so it needn't be nearer the real one than the gap without."], "caution": "Some of these results are doubtful; see the notes after them.", "values": {"bulk_modulus_GPa": null, "shear_modulus_GPa": null, "young_modulus_GPa": null, "poisson_ratio": null, "elastically_stable": null, "elastic_constants_GPa": null, "density_g_per_cm3": 4.28}, "structure": {"cell": {"a": 4.93, "b": 8.901, "c": 7.157, "beta": 109.36}, "sites": [["Te", "2a", 0, 0, 0], ["Se", "4e", 0.3584, 0.1459, 0.6765], ["O", "4e", 0.0958, 0.0486, 0.7306], ["O", "4e", 0.2504, 0.1723, 0.1893], ["O", "4e", 0.37, 0.6478, 0.5986]], "relaxed_in": "r²SCAN", "starting_structure": "a calculated one from the Open Quantum Materials Database"}, "ground_state": {"method": "r²SCAN", "program": "dft", "energy_above_hull_meV_per_atom": 72, "magnetic_order": "none"}, "notes_on_the_results": {"notes": ["A strain of about 1% moves atoms by up to 0.19 Å, too far for the stresses to be taken as linear in it, so there are no reliable elastic constants. The crystal is very soft along that motion, or unstable. Atoms of the site O1, counting that element's sites in the structure's order, move furthest, one of them roughly along [1−10], under the strain ε₂ = −1%, ε₄ = +1.5% (x along a and y in the plane of a and b).", "A linear fit to the stresses all the same gives, in GPa, C₁₁ = 61.8, C₁₂ = 39.1, C₁₃ = 25.3, C₂₂ = 71.1, C₂₃ = 33.0, C₃₃ = 48.2, C₄₄ = 32.4, C₅₅ = 17.8, C₆₆ = 16.7, C₁₅ = 15.5, C₂₅ = 22.2, C₃₅ = 7.2, C₄₆ = 27.3 (atoms relaxed under strains of about 1%, x along a and y in the plane of a and b). By those the crystal would be mechanically unstable. These numbers may be far off, and don't count as results."]}, "run_times": {"this_property": ["r²SCAN relaxation in a fixed cell for the elastic constants, 8 runs (18 atoms, 60 k-points): from 14 s (6 steps) to 28 s (8 steps) on 16 vCPUs, summing to 2.9 min."]}}